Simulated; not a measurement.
{"formula": "Tl3Mn2PaTe6", "space_group": "C2/m", "property": "Bader charges", "method": {"name": "r²SCAN+rVV10, with Bader's analysis of the density", "program": "our DFT code", "known_error": "In our tests on over 100 crystals, our DFT code's and VASP's mean charges of an element differed by 0.01 e in the median, and by about 0.3 e at most, in perchlorates, where our DFT code's match a calculation with all the electrons."}, "notes": ["A Bader charge is not an oxidation state: in a salt it's usually smaller, and in an alloy it also counts how the atoms share the space.", "Our own script averages the atoms' charges, and gives any maximum of the density on a bond between two like atoms of a non-metal or metalloid to those atoms.", "The values leave out spin–orbit coupling.", "The remaining notes are on the crystal's structure and ground state.", "Few compounds of Pa have been made, so a missing competing phase is likelier than usual.", "Without a U, the gap in r²SCAN+rVV10 of a compound with moments on an open d shell can be several times too narrow.", "With spin–orbit coupling a gap in r²SCAN+rVV10 is usually too narrow, so it needn't be nearer the real one than the gap without.", "r²SCAN+rVV10 can choose the wrong magnetic order, or give one to a crystal that really has none."], "values": {"mean_charges_e": {"Tl": 0.46, "Mn": 1.02, "Pa": 1.89, "Te": -0.88}, "mean_basin_volumes_Å3": {"Tl": 31.4, "Mn": 14.4, "Pa": 22.1, "Te": 38.7}}, "structure": {"cell": {"a": 7.324, "b": 12.673, "c": 8.487, "beta": 106.75}, "sites": [["Tl", "2a", 0, 0, 0], ["Tl", "4g", 0, 0.3378, 0], ["Mn", "4h", 0, 0.1677, 0.5], ["Pa", "2d", 0, 0.5, 0.5], ["Te", "4i", 0.2265, 0, 0.7039], ["Te", "8j", 0.2386, 0.3297, 0.706]], "relaxed_in": "r²SCAN+rVV10", "starting_structure": "a calculated one from the Alexandria database"}, "ground_state": {"method": "r²SCAN+rVV10", "program": "our DFT code", "energy_above_hull_meV_per_atom": 0, "magnetic_order": "antiferromagnetic"}, "run_times": {"this_property": ["Our DFT code, r²SCAN+rVV10 single point with Bader charges (12 atoms, 100 k-points, spin-polarised): 36 s on 16 vCPUs (AMD EPYC)."]}}